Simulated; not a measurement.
{"formula": "Ti4V3Co5", "space_group": "Amm2", "property": "plasma frequency and Fermi velocity", "method": {"name": "r²SCAN", "program": "The DFT code and BoltzTraP2 26.3.1", "known_error": "In our tests on 28 metals, its plasma frequencies missed the measured ones by 13% in the median and were mostly too high, most of all in the magnets Fe and FeSn, at 1.7 and 2.6 times the measured."}, "notes": ["BoltzTraP2 interpolated the bands from 312 irreducible k-points. The sums over the Fermi surface are at 300 K, without spin–orbit coupling. The plasma frequency is Drude's, unscreened. All electrons are taken to have one mean free path λ, which isn't calculated. Correlations that make electrons heavier are left out.", "These are the figures of the magnetic order that is given, and can change much with that order.", "The remaining notes are on the crystal's structure and ground state.", "r²SCAN puts the magnetic metals Cr, Fe and Co too low in energy beside many of their compounds, so one that has been made can seem unstable, most of all where that element is among its competing phases."], "caution": "The crystal's structure or ground state is in some doubt; see the notes after the results.", "values": {"plasma_frequency_eV": 2.21, "rms_fermi_velocity_1e5_m_per_s": 1.59, "resistivity_times_mean_free_path_1e-16_ohm_m2": 16.9, "lowest_plasma_frequency_eV": 1.66, "highest_plasma_frequency_eV": 2.74, "resistivity_times_mean_free_path_along_best_axis_1e-16_ohm_m2": 11.1, "resistivity_times_mean_free_path_along_worst_axis_1e-16_ohm_m2": 28.7}, "structure": {"cell": {"a": 7.585, "b": 4.892, "c": 8.339}, "sites": [["Ti", "4c", 0.1942, 0, 0], ["Ti", "4c", 0.3238, 0, 0.3347], ["V", "2a", 0, 0, 0.4657], ["V", "4c", 0.2567, 0, 0.6671], ["Co", "2b", 0.5, 0, 0.8375], ["Co", "4d", 0, 0.2473, 0.2346], ["Co", "4e", 0.5, 0.2404, 0.0796]], "relaxed_in": "r²SCAN", "starting_structure": "a guess, made by putting other elements into another crystal's structure, and relaxing or resizing it with learned potentials"}, "ground_state": {"method": "r²SCAN", "program": "dft", "energy_above_hull_meV_per_atom": 103, "magnetic_order": "antiferromagnetic", "kind_of_order_is_decided_in_this_method": false}, "notes_on_the_results": {"notes": ["The plasma frequency is 2.74 eV along a, 2.10 along b and 1.66 along c, with a root mean square of 2.21. On their own k-mesh, these sums have 0.96 states per eV and atom at the Fermi level.", "The resistivity times λ is 11.1 × 10⁻¹⁶ Ω m² along a, 19.0 along b and 28.7 along c, with a harmonic mean of 16.9.", "The remaining notes are on the crystal's structure and ground state.", "The magnetic order is undecided, since the lowest states are too close to rank with confidence. DFT often gives a metal weak moments that the real one lacks, so this one's may not be real."]}, "run_times": {"this_property": ["r²SCAN single point with band energies, 8 runs (24 atoms, 300 k-points, spin-polarised): from 86 s (bands at 52 k-points) to 3.2 min (bands at 160 k-points) on 16 vCPUs (AMD EPYC), summing to 20 min.", "BoltzTraP2, band interpolation and Boltzmann transport, 3 runs (24 atoms, 32 bands): from 5 s (52 irreducible k-points) to 6 s (312 irreducible k-points) on 4 vCPUs (Intel Xeon), summing to 17 s.", "Together these used 5.3 vCPU-hours."]}}